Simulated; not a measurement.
{"formula": "AgGaTe2", "space_group": "R3m", "property": "phonon spectrum", "method": {"name": "harmonic phonons by finite displacements in r²SCAN+rVV10", "program": "The DFT code for the forces and phonopy 4.13 for the dynamical matrices, with our own scripts for the force constants, their interpolation and the sums", "known_error": "In our tests on crystals that r²SCAN makes metals without moments, the entropy at 298 K was typically 2% from the measured one and at worst 13% too low (13 crystals), the highest optical frequency at Γ, without any longitudinal shift, typically 4% and at worst 14% (14), and the zone's boundary wasn't tested. Those tests had phonopy's usual interpolation, and not this one, which hasn't been tested against measurement. It's least sure for the softest sound waves, which it can make too stiff or too soft, and so for the displacements, above all in layers, chains or molecules."}, "notes": ["The force constants are from frozen waves at 4 distinct wavevectors, on a superlattice that is at least 8 Å across. The softest waves were calculated again with more k-points.", "The electrons are smeared by 0.15 eV, which weakens any anomaly that comes from the Fermi surface.", "On a superlattice under 10 Å across the displacements may be off by 5% or more, since it has few of the long waves on which they rest.", "The sums over the modes are given whether or not the crystal survives to each temperature, and leave out anharmonicity, thermal expansion and the electrons' part.", "The k-points can move a metal's low modes far: in our tests a denser mesh raised one by half in one metal, and made a large imaginary one real in another.", "An instability that the Fermi surface causes between the calculated wavevectors could be missed, as could a weak one to a uniform strain.", "The Debye temperature is that of a Debye spectrum with the same mean frequency, and can lie far from the usual one, which rests on the sound waves.", "Wavevectors q are in the reciprocal axes of the conventional cell.", "The values leave out spin–orbit coupling.", "The remaining notes are on the crystal's structure and ground state.", "r²SCAN+rVV10 puts Cu's and Ag's filled d levels too high, so such a compound's gap is typically 0.6 to 1.1 eV too narrow, and can close."], "caution": "Some of these results are doubtful; see the notes after them.", "structure": {"cell": {"a": 4.451, "c": 21.499}, "sites": [["Ag", "3a", 0, 0, 0], ["Ga", "3a", 0, 0, 0.4881], ["Te", "3a", 0, 0, 0.3703], ["Te", "3a", 0, 0, 0.8701]], "relaxed_in": "r²SCAN+rVV10", "starting_structure": "a calculated one from the Alexandria database"}, "values": {"has_imaginary_modes": false, "highest_frequency_cm-1": 229, "optical_frequencies_at_gamma_cm-1": [28, 28, 90, 134, 142, 142, 159, 159, 225], "frequencies_at_zone_boundary_cm-1": {"q = (0, 1/2, 1)": [11, 30, 40, 53, 107, 118, 123, 129, 157, 163, 168, 227], "q = (1/2, 0, 1/2)": [16, 46, 57, 59, 103, 109, 124, 130, 157, 159, 168, 227], "q = (0, 0, 3/2)": [20, 20, 32, 32, 65, 76, 131, 145, 145, 159, 159, 229]}, "dispersion_cm-1": {"(ζ, 0, 0)": {"ζ = 0": [0, 0, 0, 28, 28, 90, 134, 142, 142, 159, 159, 225], "ζ = 3/8*": [16, 39, 53, 55, 94, 114, 120, 132, 156, 161, 167, 226], "ζ = 3/4*": [21, 29, 45, 57, 79, 95, 127, 138, 152, 160, 164, 227], "ζ = 9/8*": [18, 24, 35, 42, 59, 86, 130, 143, 147, 159, 160, 227], "ζ = 3/2": [11, 30, 40, 53, 107, 118, 123, 129, 157, 163, 168, 227]}, "(ζ, ζ, 0)": {"ζ = 0": [0, 0, 0, 28, 28, 90, 134, 142, 142, 159, 159, 225], "ζ = 1/6*": [21, 34, 51, 56, 76, 107, 122, 138, 151, 159, 166, 226], "ζ = 1/4*": [26, 42, 52, 77, 94, 113, 121, 137, 150, 154, 173, 226], "ζ = 1/3*": [29, 42, 47, 90, 104, 106, 128, 140, 144, 149, 175, 226], "ζ = 1/2": [11, 30, 40, 53, 107, 118, 123, 129, 157, 163, 168, 227]}, "(0, 0, ζ)": {"ζ = 0": [0, 0, 0, 28, 28, 90, 134, 142, 142, 159, 159, 225], "ζ = 3/8*": [8, 8, 20, 29, 29, 89, 133, 143, 143, 159, 159, 225], "ζ = 3/4*": [14, 14, 30, 30, 39, 87, 132, 144, 144, 159, 159, 227], "ζ = 9/8*": [19, 19, 31, 31, 55, 82, 131, 145, 145, 159, 159, 228], "ζ = 3/2": [20, 20, 32, 32, 65, 76, 131, 145, 145, 159, 159, 229]}}, "density_of_states": {"bin_width_cm-1": 20, "percent_of_modes": [4, 13, 14, 4, 6, 9, 15, 17, 9, 0, 0, 8]}, "mean_frequency_cm-1": 110, "mean_frequency_by_element_cm-1": {"Ag": 90, "Ga": 138, "Te": 106}, "debye_temperature_of_the_mean_frequency_K": 211, "widest_gap_cm-1": 50, "branch_groups": [{"branches": 11, "range_cm-1": [0, 175], "kinetic_energy_percent": {"Te": 52, "Ag": 27, "Ga": 21}}, {"branches": 1, "range_cm-1": [225, 229], "kinetic_energy_percent": {"Ga": 70, "Te": 30}}], "zero_point_energy_meV_per_atom": 20.4, "vibrational_free_energy_meV_per_atom": {"50 K": 18, "100 K": 10, "200 K": -21, "298 K": -64, "600 K": -239, "1000 K": -531}, "vibrational_entropy_J_per_K_mol_atoms": {"50 K": 10.4, "100 K": 21.7, "200 K": 36.9, "298 K": 46.4, "600 K": 63.6, "1000 K": 76.2}, "isochoric_heat_capacity_J_per_K_mol_atoms": {"50 K": 12.6, "100 K": 19.7, "200 K": 23.4, "298 K": 24.2, "600 K": 24.8, "1000 K": 24.9}, "isochoric_specific_heat_at_298_K_J_per_g_K": 0.224, "mean_on_site_force_constant_N_per_m": {"Ag": 71, "Ga": 94, "Te": 108}, "rms_displacement_along_one_axis_at_298_K_Å": {"Ag": 0.212, "Ga": 0.137, "Te": 0.154}, "rms_displacement_along_one_axis_at_0_K_Å": {"Ag": 0.056, "Ga": 0.05, "Te": 0.045}, "rms_displacement_by_axis_at_298_K_Å": {"Ag": {"c": 0.193, "perpendicular to c": 0.221}, "Ga": {"c": 0.136, "perpendicular to c": 0.137}, "Te": {"c": 0.136, "perpendicular to c": 0.162}}}, "measured": ["Measured on AgGaTe2 (chalcopyrite, I-42d): Debye temperature 212 K.", "Measured on AgGaTe2 (I-42d): standard entropy 186.8 J/(mol K), or 46.7 J/(K·mol of atoms) (298 K, EMF).", "Measured on AgGaTe2 (I-42d): standard entropy 186.8 J/(mol K) (298 K, EMF)."], "ground_state": {"method": "r²SCAN+rVV10", "program": "dft", "energy_above_hull_meV_per_atom": 106, "magnetic_order": "none"}, "notes_on_the_results": {"notes": ["For the interpolation, each force constant is shared among its pair's periodic images, with weights that fall as the seventh power of their distance, and the shares are then adjusted to meet Born and Huang's conditions of rotational invariance and zero stress. That leaves the modes at the superlattice's own wavevectors as they were calculated.", "The zone's boundary is listed only where a wave doubles the cell. The softest mode there has 54% of its kinetic energy on Ag and 46% on Te, and moves the atoms mostly perpendicular to c. Ag moves furthest.", "It's calculated as a metal, without LO–TO splitting, so if the real crystal has a gap, the top of each band of modes may be too low.", "The dispersion's lines are in the reciprocal axes of the conventional cell, and run from Γ up to the wave that doubles the primitive cell. A point with * is interpolated, which is least sure for the lowest branches, and can make a real mode imaginary, or an imaginary one real. On a superlattice under 10 Å across, a low mode with * can be off by half or more, as one was in our test of HfVGe.", "The remaining notes are on the crystal's structure and ground state.", "The crystal lies 106 meV per atom above another structure of this formula, a measured one (COD 1509354) in space group I-42d.", "Spin–orbit coupling takes the ground state's density of states at the Fermi level from 0.18 to 0.14 per eV per atom."]}, "run_times": {"this_property": ["r²SCAN+rVV10 single point (4 atoms, 1,568 k-points): 52 s on 4 vCPUs (Intel Xeon).", "r²SCAN+rVV10 single point, 49 runs: from 17 s (4 atoms, 4,000 k-points) to 2.9 min (8 atoms, 2,000 k-points) on 16 vCPUs, summing to 63 min.", "phonopy, phonon spectrum and thermal properties from given force constants (4 atoms): 1 s on 4 vCPUs (AMD EPYC).", "phonopy, phonon spectrum and thermal properties from given force constants (4 atoms): 1 s on 1 vCPU (Intel Xeon).", "phonopy, phonon density of states from given force constants (4 atoms): 1 s on 1 vCPU (Intel Xeon).", "phonopy, phonon dispersion from given force constants (4 atoms): 1 s on 1 vCPU (Intel Xeon).", "Together these used 17 vCPU-hours."]}}